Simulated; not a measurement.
{"formula": "Tl3YU2Se6", "space_group": "C2/m", "property": "orbital make-up of the electronic states", "method": {"name": "r²SCAN+rVV10, with Löwdin's projections of the states", "program": "our DFT code", "known_error": "In our tests on 61 crystals, our DFT code and VASP agreed within 0.05 eV on a centre and 1 point on a share nine times in ten, but another choice of orbitals often changes a share by 10 to 60% of itself, and typically moves a centre by 0.1 eV, or by 0.3 for an early metal's d and 0.7 for a metal's p."}, "notes": ["Our DFT code projects the states on free atoms' orbitals, made orthogonal by Löwdin's method, and our own script averages over energy, so counts and shares are approximate.", "A shell's centre is the mean energy of the middle 80% of its filled states, over all its element's atoms, and its marks are the means around their 10% and 90% points. Its count includes its share of the bonds, so a formally empty shell has one too.", "Energies are from the valence-band top, and states are counted down to −12 eV, or −17 for Tl 6s, Tl 6p, Y 4d, U 6d and Se 4p. A shell may have gaps between its marks, so its centre is a mean and needn't be a level. Weight in a distant band can pull a mark far out, and the centre too.", "In reality the 5f states of U are much changed by spin–orbit coupling and by correlation, which are left out, so their figures are only a rough guide.", "The shares of the highest filled and the lowest empty state are means over any states that are degenerate with them. Those within 0.3 eV can differ, since a flatter band nearby can outweigh that state.", "The rest of the states lies in shells that aren't named, such as most elements' outer s, or in no orbital, as between the atoms. Most metals' empty p shells aren't projected on, so their neighbours' counts and shares take in part of that weight.", "The d shells of Y and U are wide enough to take in part of the neighbours' states, so their weight in the filled states can be too high.", "These states are calculated without spin–orbit coupling, which would split Se 4p and Tl 6p.", "The remaining notes are on the crystal's structure and ground state.", "A partly filled 5f shell has several states in r²SCAN, and a calculation can end in one that is up to 0.1 eV per atom above the lowest, with another gap and another ranking of the magnetic orders.", "The ground state's moments on uranium are the spins alone, without the orbital moments that spin–orbit coupling brings. The real moments on uranium, and their order, may be quite different, or they may vanish.", "r²SCAN puts the filled 5f levels of uranium too high and the empty ones too low, so the real gap may be much wider than r²SCAN's.", "r²SCAN+rVV10 can choose the wrong magnetic order, or give one to a crystal that really has none."], "caution": "The crystal's structure or ground state is in some doubt; see the notes after the results.", "structure": {"cell": {"a": 7.299, "b": 12.633, "c": 8.08, "beta": 107.5}, "sites": [["Tl", "2a", 0, 0, 0], ["Tl", "4g", 0, 0.332, 0], ["Y", "2d", 0, 0.5, 0.5], ["U", "4h", 0, 0.1662, 0.5], ["Se", "4i", 0.2434, 0, 0.711], ["Se", "8j", 0.2331, 0.3364, 0.709]], "relaxed_in": "r²SCAN+rVV10", "starting_structure": "a calculated one from the Alexandria database"}, "values": {"filled_shells": {"Tl 6s": {"electrons_per_atom": 1.9, "centre_eV": -5.63, "lower_mark_eV": -7.0, "upper_mark_eV": -2.3}, "Tl 6p": {"electrons_per_atom": 0.9, "centre_eV": null, "lower_mark_eV": null, "upper_mark_eV": -2.6}, "Y 4d": {"electrons_per_atom": 1.8, "centre_eV": null, "lower_mark_eV": null, "upper_mark_eV": -1.7}, "U 6d": {"electrons_per_atom": 2.0, "centre_eV": null, "lower_mark_eV": null, "upper_mark_eV": -2.3}, "U 5f": {"electrons_per_atom": 3.1, "centre_eV": -0.32, "lower_mark_eV": -2.2, "upper_mark_eV": 0.0}, "Se 4p": {"electrons_per_atom": 4.5, "centre_eV": -3.39, "lower_mark_eV": -5.0, "upper_mark_eV": -2.3}}, "shares_within_0.3_eV_of_the_valence_band_top_percent": {"U 5f": 89, "Se 4p": 4, "U 6d": 2, "Y 4d": 2, "Tl 6p": 2, "the rest": 1}, "shares_within_0.3_eV_of_the_conduction_band_bottom_percent": {"U 6d": 40, "Y 4d": 20, "U 5f": 11, "Se 4p": 11, "Tl 6p": 8, "the rest": 9}, "shares_of_the_highest_filled_state_percent": {"U 5f": 88, "Se 4p": 6, "Y 4d": 2, "Tl 6p": 2, "U 6d": 1, "the rest": 1}, "shares_of_the_lowest_empty_state_percent": {"U 6d": 51, "Y 4d": 26, "Se 4p": 12, "U 5f": 1, "the rest": 10}}, "ground_state": {"method": "r²SCAN+rVV10", "program": "our DFT code", "energy_above_hull_meV_per_atom": 12, "magnetic_order": "antiferromagnetic"}, "notes_on_the_results": {"notes": ["Part of Tl 6p lies far down, among the s bands, which pull its lower mark down to −13.5 eV, and can pull its centre too, which comes out at −5.27 eV, so neither is given as a value.", "Part of Y 4d lies far down, among the s bands, which pull its lower mark down to −11.6 eV, and can pull its centre too, which comes out at −4.03 eV, so neither is given as a value.", "Part of U 6d lies far down, among the s bands, which pull its lower mark down to −13.5 eV, and can pull its centre too, which comes out at −4.75 eV, so neither is given as a value.", "The remaining notes are on the crystal's structure and ground state.", "The ground state's band edges weren't searched for again with spin–orbit coupling, so its gap with that may be too wide."]}, "run_times": {"this_property": ["Our DFT code, r²SCAN+rVV10 single point with density of states, with its SCF unconverged (24 atoms, 48 k-points, 320-point k-mesh for the density of states, spin-polarised): 20 min on 16 vCPUs (Intel Xeon).", "Our DFT code, r²SCAN+rVV10 single point with density of states (24 atoms, 48 k-points, 320-point k-mesh for the density of states, spin-polarised): 15 min on 32 vCPUs (Intel Xeon).", "Together these used 13 vCPU-hours."]}}